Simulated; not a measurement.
{"formula": "SrLa2Al2O7", "space_group": "I4/mmm", "property": "point defect", "of": {"defect": "Zr on La's site"}, "method": {"name": "DD-RSH-CAM supercell at one k-point, with the atoms held where r²SCAN left them after a search in PBEsol, and corrected for its size", "program": "VASP 6.6.1, with our DFT code for the band gap and the permittivities, and pydefect 0.10.1 for the correction", "known_error": "Seventeen donors' levels were 0.19 eV from measured ones on average, but the six deeper than 0.1 eV were 0.4 off and the worst 1.7."}, "notes": ["Charges from +1 to −1 were calculated, in a supercell of 108 atoms whose images lie 11.3 Å apart. There, at one mean-value k-point, away from Γ, VASP relaxed eleven defect structures with PBEsol, and then, with r²SCAN, the best at each charge that the defect held. A relaxation stops, often at its first step in the second functional, once it is predicted to gain under 4 meV more in the first or 8 meV in the second, and that gain is counted. One that runs out of steps may have up to 50 meV left. The size correction (after Kumagai and Oba) uses a static permittivity of 20 to 26 by axis.", "Only the nearest neighbours are listed, so longer bonds may be left out.", "In our tests on nine oxides of Zn, Cd or main-group metals, DD-RSH-CAM's gap was always wider than the measured one, by 0.7 eV on average. So this gap may be too wide, and levels may lie nearer one edge or both than is given.", "The remaining notes are on the crystal's structure and ground state.", "The gap in r²SCAN is typically 20 to 30% too narrow, by our tests."], "values": {"host_band_gap_eV": 5.63, "stable_charges": [1, 0], "further_charges_may_be_stable": true, "transition_levels": [{"charges": "+1/0", "above_valence_band_eV": 5.49, "below_conduction_band_eV": 0.14}]}, "structure": {"cell": {"a": 3.751, "c": 20.582}, "sites": [["Sr", "2a", 0, 0, 0], ["La", "4e", 0, 0, 0.1801], ["Al", "4e", 0, 0, 0.4107], ["O", "2b", 0, 0, 0.5], ["O", "4e", 0, 0, 0.2992], ["O", "8g", 0, 0.5, 0.099]], "relaxed_in": "r²SCAN", "starting_structure": "a calculated one from the Materials Project"}, "ground_state": {"method": "r²SCAN", "program": "our DFT code", "energy_above_hull_meV_per_atom": 8, "magnetic_order": "none"}, "notes_on_the_results": {"notes": ["VASP then ran DD-RSH-CAM on two of the defect's structures and on the perfect cell, with the atoms held. Those are the states that were stable in r²SCAN or might become so, with any other spin that lay lowest in PBEsol but that neither of the two could hold, and the hybrid hasn't tested any other charge. The valence-band top is the perfect cell's highest level, moved by r²SCAN's step from its k-point to the true top, and the gap of 5.6 eV is DD-RSH-CAM's by our DFT code. DD-RSH-CAM's share of exact exchange falls from 100% at short range to 25% at long range, which is the inverse of the crystal's electronic permittivity, and is half way between at 0.3 Å.", "As the Fermi level rises through the gap, the defect's charge goes from +1 to 0. (+1/0) lies 5.49 eV above the valence-band top and 0.14 eV below the conduction-band bottom. No negative state was found to be stable in the gap (but no starting structure put a second electron into the first one's distortion).", "Counting from the valence-band top, the study from r²SCAN's energies, in HSE06's gap of 4.4 eV, has (+1/0) at 4.15 eV. That puts (+1/0) 0.23 eV below HSE06's conduction-band bottom. That study's energy at a charge of 0 isn't plain r²SCAN's, whose self-interaction tends to spread a carrier. The trapped electron's energy is taken from its orbital, as calculated in the same structure without that carrier.", "At a charge of +1, it has 7 O at 2.06 to 2.33 Å, where La had 9 O at 2.45 to 2.69 Å (of which 2 O are now 3.05 Å away), and lies 0.3 Å off the site. At a charge of 0, with one unpaired electron and 77% of the atoms' spin on one Zr, it has 6 O at 2.05 to 2.34 Å, where La had 9 O at 2.45 to 2.69 Å (of which 3 O are now 2.87 to 3.07 Å away), and lies 0.4 Å off the site.", "Where Zr has a partly filled d or f shell, its levels are less sure, since its structures and spins come from semilocal functionals, and a hybrid too can misplace such a shell. Much of the conduction-band bottom lies on La, whose 4f levels r²SCAN misplaces, so the defect's levels are less sure than usual. At a charge of −1 the extra electrons spread widely from each of the search's usual starting structures that settled in PBEsol, whose conduction band lies too low. So four distorted starting structures were relaxed again at a k-point where that band lies 0.47 eV higher. None gave a settled structure with those electrons localised in the gap. A DX centre isn't ruled out."]}, "run_times": {"this_property": ["Our DFT code, r²SCAN DFPT permittivity and Born charges with their ground state (12 atoms, 72 k-points, further k-points of its own for the field's response): 25 s on 4 vCPUs (Intel Xeon Platinum 8259CL).", "Our DFT code, RPA@r²SCAN dielectric matrix at one q-point with its ground state (12 atoms, 9 k-points, 1,300 empty bands, 150 eV screening cutoff): 18 s on 16 vCPUs (AMD EPYC).", "Our DFT code, DD-RSH-CAM single point (12 atoms, 49 k-points): 14 s on 16 vCPUs (AMD EPYC).", "Our DFT code, DD-RSH-CAM's screened stand-in single point with band energies (12 atoms, 49 k-points, bands at 4 k-points): 26 s on 16 vCPUs (AMD EPYC).", "Our DFT code, r²SCAN single point (12 atoms, 72 k-points): 7 s on 4 vCPUs (Intel Xeon Platinum 8488C).", "Our DFT code, HSE06 single point with band energies (12 atoms, 49 k-points, bands at 4 k-points): 49 s on 16 vCPUs (AMD EPYC).", "Our DFT code, r²SCAN single point with band energies (12 atoms, 144 k-points, bands at 4 k-points): 8 s on 4 vCPUs (Intel Xeon).", "Our DFT code, r²SCAN DFPT Γ-point phonons, permittivity and Born charges with their ground state (12 atoms, 72 k-points, further k-points of its own for the field's response): 82 s on 4 vCPUs (Intel Xeon Platinum 8124M).", "pydefect, finite-size charge corrections, 20 runs: 2 to 7 s each on 4 vCPUs, summing to 62 s.", "Its runs, timed or not, include those on the perfect crystal, and the semilocal search for the defect's structures."]}}